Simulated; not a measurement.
{"formula": "NaPaTiO5", "space_group": "C2/c", "property": "band gap", "method": {"name": "HSE06, without phonons or spin–orbit coupling, but for the values that name the coupling", "program": "dft", "known_error": "In our three tests on gaps that end in an empty f level, HSE06 without spin–orbit coupling lay 0 to 1.1 eV above the measured optical gap."}, "notes": ["The change that spin–orbit coupling makes to the gap is from HSE06 made self-consistent with it.", "Coordinates of k are in the reciprocal axes of the conventional cell.", "The remaining notes are on the crystal's structure and ground state.", "Few compounds of Pa have been made, so a missing competing phase is likelier than usual."], "values": {"band_gap_eV": 5.39, "gap_type": "direct", "valence_top_at": "zone-boundary point k = (0, 1, 0)", "conduction_bottom_at": "zone-boundary point k = (0, 1, 0)", "least_direct_gap_eV": 5.39, "band_gap_with_spin_orbit_eV": 5.1, "least_direct_gap_with_spin_orbit_eV": 5.1}, "structure": {"cell": {"a": 7.94, "b": 9.229, "c": 8.07, "beta": 117.16}, "sites": [["Na", "4e", 0, 0.3224, 0.25], ["Pa", "4a", 0, 0, 0], ["Ti", "4e", 0, 0.6582, 0.25], ["O", "4e", 0, 0.0737, 0.25], ["O", "8f", 0.0434, 0.2281, 0.5883], ["O", "8f", 0.1935, 0.4668, 0.873]], "relaxed_in": "r²SCAN", "starting_structure": "a calculated one from the Alexandria database"}, "ground_state": {"method": "r²SCAN", "program": "dft", "energy_above_hull_meV_per_atom": 73, "band_gap_eV": 3.83, "band_gap_with_spin_orbit_eV": 3.53, "magnetic_order": "none"}, "notes_on_the_results": {"notes": ["The valence bands are as high at a point near k = (0.38, 0.01, 0.04), to within 0.01 eV."]}, "run_times": {"this_property": ["HSE06 single point with band energies, 2 runs (16 atoms): 42 s (18 k-points, bands at 3 k-points) and 96 s (3×3×3 k-mesh, bands at 7 k-points) on 16 vCPUs (Intel Xeon).", "HSE06+SOC single point with band energies (16 atoms, 18 k-points, bands at 3 k-points): 7.3 min on 16 vCPUs (Intel Xeon).", "Together these used 2.6 vCPU-hours."]}}